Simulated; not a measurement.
{"formula": "ScPd5Sn", "space_group": "P4/mmm", "property": "electric field gradients and quadrupole couplings", "method": {"name": "r²SCAN", "program": "our DFT code", "known_error": "In our tests on 74 crystals, 83 quadrupole couplings of various elements lay typically 10% from the measured ones, and within 25% four times in five, though small ones can be far off."}, "notes": ["The gradients are for atoms at rest. Vzz is the tensor's principal value of largest size. A coupling is the size of eQVzz/h, for the isotope's tabulated quadrupole moment Q (Stone, IAEA, INDC(NDS)-0833, 2021). A site's number counts its element's sites in the structure's order.", "Spin–orbit coupling is left out, which can move the gradients at and beside Sn. In our tests it moved some heavy elements' by next to nothing, and Bi's in Bi₂Se₃ by over half."], "caution": "Some of these results are doubtful; see the notes after them.", "structure": {"cell": {"a": 4.021, "c": 7.408}, "sites": [["Sc", "1a", 0, 0, 0], ["Pd", "1c", 0.5, 0.5, 0], ["Pd", "4i", 0, 0.5, 0.2642], ["Sn", "1d", 0.5, 0.5, 0.5]], "relaxed_in": "r²SCAN", "starting_structure": "a calculated one from the Alexandria database"}, "values": {"sites": {"Sc": {"Vzz_1e21_V_per_m2": -0.53, "asymmetry": 0.0, "Vzz_axis": "along c", "isotope": "45Sc", "quadrupole_coupling_size_MHz": 2.84, "highest_NQR_line_MHz": 0.609}, "Pd1": {"Vzz_1e21_V_per_m2": -9.91, "asymmetry": 0.0, "isotope": "105Pd", "quadrupole_coupling_size_MHz": 158, "highest_NQR_line_MHz": 47.4}, "Pd2": {"Vzz_1e21_V_per_m2": -5.75, "asymmetry": 0.77, "isotope": "105Pd", "quadrupole_coupling_size_MHz": 91.8, "highest_NQR_line_MHz": 25.2}, "Sn": {"Vzz_1e21_V_per_m2": -5.25, "asymmetry": 0.0}}}, "ground_state": {"method": "r²SCAN", "program": "our DFT code", "energy_above_hull_meV_per_atom": 11, "magnetic_order": "none"}, "notes_on_the_results": {"notes": ["The gradient at Pd1 and Pd2 is what is left of large parts that cancel. In our repeats of gradients over 0.3 × 10²¹ V/m² that passed our other checks, our DFT code's and VASP's sizes differed by over a quarter at 3 of 36 sites of Pd and 12 of 55 of Pt.", "At Pd1, Pd2 and Sn, a coarser mesh of k-points may change the gradient by up to a quarter, or by 0.04 × 10²¹ V/m² where it is small."]}, "run_times": {"this_property": ["Our DFT code, r²SCAN single point with electric field gradients (7 atoms, 3,200 k-points): 15 s on 16 vCPUs (AMD EPYC).", "Our DFT code, r²SCAN single point with electric field gradients (7 atoms, 1,452 k-points): 23 s on 4 vCPUs (AMD EPYC).", "Together these used 5.5 vCPU-minutes."]}}